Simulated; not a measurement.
{"formula": "Ba3Pb2(BO3)3Br", "space_group": "C222_1", "property": "band gap under pressure", "method": {"name": "r²SCAN, from cells of slightly less and more volume with the shape and atoms relaxed, at 0 K", "program": "dft", "known_error": "In our tests of r²SCAN on nine mostly stiff crystals without moments, the gap's dE/d ln V was on average 1.0 eV from the measured one and its dE/dP 7 meV per GPa, though a soft crystal's error per GPa can be many times that."}, "notes": ["The slopes leave out spin–orbit coupling, which can change them.", "The remaining notes are on the crystal's structure and ground state.", "The gap in r²SCAN is typically 20 to 30% too narrow, by our tests.", "With spin–orbit coupling a gap in r²SCAN is usually too narrow, so it needn't be nearer the real one than the gap without."], "values": {"gap_slope_with_pressure_meV_per_GPa": -45.5, "gap_slope_with_log_volume_eV": 2.38, "least_direct_gap_slope_with_log_volume_eV": 3.04, "hydrostatic_bulk_modulus_GPa": 52.2}, "structure": {"cell": {"a": 10.576, "b": 14.161, "c": 8.139}, "sites": [["Ba", "4a", 0.2399, 0, 0], ["Ba", "4b", 0, 0.3481, 0.25], ["Ba", "4b", 0, 0.6485, 0.25], ["Pb", "8c", 0.1521, 0.1185, 0.4157], ["B", "4a", 0.619, 0, 0], ["B", "8c", 0.2121, 0.2179, 0.0422], ["O", "4a", 0.489, 0, 0], ["O", "8c", 0.139, 0.1622, 0.1439], ["O", "8c", 0.1636, 0.3033, 0.9892], ["O", "8c", 0.169, 0.3103, 0.4937], ["O", "8c", 0.1823, 0.4937, 0.8503], ["Br", "4b", 0, 0.9126, 0.25]], "relaxed_in": "r²SCAN", "starting_structure": "a calculated one from the Materials Project"}, "ground_state": {"method": "r²SCAN", "program": "dft", "energy_above_hull_meV_per_atom": 0, "band_gap_eV": 3.7, "band_gap_with_spin_orbit_eV": 3.15, "magnetic_order": "none"}, "notes_on_the_results": {"notes": ["With 2% less and more volume (steps of 0.02 in ln V), and the shape and atoms relaxed, the pressure changes by +1.11 and −0.98 GPa, which is a bulk modulus of 52.2 GPa. Each 1% of volume changes a by 0.40%, b by 0.36% and c by 0.24%.", "The r²SCAN gap changes by −48 meV when squeezed and by +47 meV when stretched, so dE/d ln V is 2.38 eV and dE/dP is −45.5 meV per GPa.", "The least direct gap changes by −59 meV when squeezed and by +62 meV when stretched, so its dE/d ln V is 3.04 eV and its dE/dP is −58.2 meV per GPa."]}, "run_times": {"this_property": ["r²SCAN relaxation in a fixed cell, 8 runs (36 atoms, 72 k-points): from 46 s (3 steps) to 86 s (7 steps) on 16 vCPUs (AMD EPYC), summing to 8.3 min.", "r²SCAN single point with band energies, 3 runs (36 atoms, 3×3×3 k-mesh, bands at 26 k-points): 23 to 26 s each on 16 vCPUs (AMD EPYC), summing to 74 s.", "Together these used 2.5 vCPU-hours."]}}